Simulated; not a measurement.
{"formula": "TeF4", "space_group": "C2/c", "property": "spin–orbit splittings at the band edges", "method": {"name": "r²SCAN with spin–orbit coupling", "program": "dft", "known_error": "In our tests on 11 semiconductors with no atom heavier than tellurium, r²SCAN's split-off energies were typically 5% under the measured ones (in Carrier and Wei, arXiv:cond-mat/0403409), while its gaps are usually too narrow, and its spin splittings have had only one test against measurement (Sakano et al., arXiv:1205.3005)."}, "notes": ["The bands, and so the gap, were made self-consistent with spin–orbit coupling, with no atom moved.", "The crystal has an inversion, which with time reversal keeps every level twofold, so no band's spins are split.", "Coordinates of k are in the reciprocal axes of the conventional cell.", "The remaining notes are on the crystal's structure and ground state.", "In a crystal of molecules, the gap in r²SCAN+rVV10 was typically 35 to 45% narrower than by G₀W₀ in our tests."], "values": {"r²SCAN_gap_without_the_coupling_eV": 4.56, "r²SCAN_gap_with_the_coupling_eV": 4.52, "valence_top_at": "near k = (1, 0.17, 0)", "conduction_bottom_at": "zone-boundary point k = (1, 0, 0)", "valence_spin_splitting_meV": 0, "valence_spin_splitting_coefficient_α_eV_Å": 0, "conduction_spin_splitting_meV": 0, "conduction_spin_splitting_coefficient_α_eV_Å": 0}, "structure": {"cell": {"a": 8.907, "b": 4.73, "c": 7.606, "beta": 100.12}, "sites": [["Te", "4e", 0, 0.0659, 0.25], ["F", "8f", 0.1136, 0.1542, 0.49], ["F", "8f", 0.1345, 0.3374, 0.1897]], "relaxed_in": "r²SCAN+rVV10", "starting_structure": "a calculated one from the Open Quantum Materials Database"}, "ground_state": {"method": "r²SCAN+rVV10", "program": "dft", "energy_above_hull_meV_per_atom": 53, "magnetic_order": "none"}, "notes_on_the_results": {"notes": ["Without the coupling, neither edge is a threefold level that lies clear of the other bands, so no split-off energy is given.", "The remaining notes are on the crystal's structure and ground state.", "The crystal lies 53 meV per atom above another structure of this formula, a measured one (COD 1533107) in space group P2_12_12_1, whose strongest bonds, judged by their lengths, form chains."]}, "run_times": {"this_property": ["r²SCAN single point, 2 runs (10 atoms): 12 s (64 k-points) and 23 s (288 k-points) on 4 vCPUs (Intel Xeon).", "r²SCAN single point with band energies, 2 runs (10 atoms, 64 k-points): 14 s (bands at 14 k-points) and 32 s (bands at 113 k-points) on 4 vCPUs (Intel Xeon).", "r²SCAN+SOC single point with band energies (10 atoms, 64 k-points, with a search for the band edges over many further k-points): 11 s on 16 vCPUs (Intel Xeon).", "Together these used 8.3 vCPU-minutes."]}}